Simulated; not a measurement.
{"material": "Na on diamond(110)", "family": "contacts to diamond", "design": {"semiconductor": "diamond", "face": "(110)", "contact": "Na", "termination": null}, "name": "Na on diamond(110)", "semiconductor": "diamond", "semiconductor_face": "(110)", "contact": "Na", "contact_structure": "bcc", "contact_space_group": "Im-3m", "spin": "none, so any magnetic order is left out", "terminating_element": null, "segregated_element": null, "method": "Periodic cells of alternating semiconductor and contact, each with two interfaces and its own orientation of the contact, which takes the strain. The learned potential PET-MAD chose each cell's endings and arrangement. Our DFT code then relaxed all but the semiconductor's middle in r²SCAN (PAW, 480 eV). A barrier joins r²SCAN's Fermi level to the bulk's HSE06 band edges through the electrostatic potential in that middle, with spin–orbit coupling in the valence edge. It and the interface energy are means of the cell's two interfaces. The interface energy is against the bulk semiconductor and the strained contact, whose strain energy is the learned potential's, at the chemical potentials given, which are in the middle of any range that is left free, and against the pure element for any added atoms. That with no reservoir has each cell at the potentials that favour it least, of those that the two crystals allow. A relaxation has settled once its forces are under 0.12 eV/Å and the next step promises under 0.03 eV, or once they are under 0.35 eV/Å and two steps have gained under 0.03 eV.", "check_against_measurements": {"summary": "This method failed its comparison with measurements on such contacts. Against published hole barriers of 38 contacts on bare or terminated diamond, it was 0.62 eV off (root mean square), and 0.31 eV too high on average. The difference between two contacts or terminations was 0.66 eV off, which ties with the 0.67 eV of predicting none. Compounds and interface energies are unchecked. That comparison came before terminated faces were made to keep their order, and a rerun of most of those cases was no better. The calculated gap is 5.30 eV, against a measured 5.47 (as quoted by Baumann and Nemanich, Journal of Applied Physics 83, 2072, 1998). So these values are this method's, and aren't known to be a real contact's.", "properties": {}}, "notes": ["with one cell, the barrier is that of the arrangement found, and another search could give a different one", "every interface is clean and at 0 K; the search lets the outer 3 to 4 Å of each crystal mix, which for a reactive metal can take up most or all of the contact, as that may be only 11 Å thick", "the search is short and can miss the lowest arrangement, and the barriers have no image lowering or band bending", "the k-mesh is shifted to leave out the zone's centre, so states at a band's very edge aren't sampled; a negative barrier means that the Fermi level lies in the band, and its size is rough", "VASP supplied the band edges' small steps from the k-mesh to the true extrema, and the spin–orbit shift"], "electron_barrier_eV": 3.66, "hole_barrier_eV": 1.63, "hse06_band_gap_eV": 5.3, "interface_energy_J_per_m2": 4.51, "interface_energy_with_no_reservoir_J_per_m2": 4.51, "values_are": "means over the cells", "cells_without_a_result": 0, "barrier_standard_error_eV": 0.14, "barrier_standard_error_is": "from the 0.14 eV by which such a contact's cells usually scatter", "chemical_potentials_against_the_elements_eV": {"C": 0.0, "Na": 0.0}, "cells": [{"contact_face": "(110)", "contact_strains_percent": [3.3, 3.3], "area_angstrom2": 26.9, "formula": "C72Na10", "electron_barrier_eV": 3.66, "hole_barrier_eV": 1.63, "interface_energy_J_per_m2": 4.51, "k_mesh": [6, 4, 1], "largest_force_eV_per_angstrom": 0.13, "relaxation_settled": true, "thickest_mixed_layer_angstrom": 0.0, "contact_atoms": 10, "contact_atoms_over_3.6_angstrom_from_the_semiconductors": 6, "structure_from_the_learned_potential": {"lattice_angstrom": [[2.518, 3.561, 0.0], [-5.035, 3.561, 0.0], [0.794, -1.531, 29.8]], "species": ["Na", "Na", "Na", "Na", "C", "C", "C", "C", "C", "C", "C", "C", "C", "C", "C", "C", "C", "C", "C", "C", "C", "C", "C", "C", "C", "C", "C", "C", "C", "C", "C", "C", "C", "C", "C", "C", "C", "C", "C", "C", "C", "C", "C", "C", "C", "C", "C", "C", "C", "C", "C", "C", "C", "C", "C", "C", "C", "C", "C", "C", "C", "C", "C", "C", "C", "C", "C", "C", "C", "C", "C", "C", "C", "C", "C", "C", "Na", "Na", "Na", "Na", "Na", "Na"], "cartesian_positions_angstrom": [[-1.548, 2.073, -11.977], [-2.809, 5.63, -11.973], [-0.47, 4.037, -8.819], [-4.26, 3.975, -8.816], [-1.256, 5.442, -6.816], [-1.256, 1.873, -6.824], [-2.516, 2.587, -6.829], [0.006, 2.573, -6.805], [1.262, 1.876, -6.8], [-2.519, 6.134, -6.796], [-2.516, 3.586, -5.69], [0.0, 3.594, -5.689], [-3.775, 4.414, -5.682], [1.259, 4.424, -5.686], [-1.262, 4.422, -5.684], [-0.003, 0.032, -5.681], [1.262, 1.782, -4.404], [-0.001, 2.668, -4.404], [-2.518, 6.232, -4.4], [-2.517, 2.668, -4.407], [-1.26, 5.344, -4.401], [-1.261, 1.782, -4.407], [-2.518, 3.561, -3.147], [-1.259, 4.451, -3.147], [-2.518, 7.121, -3.147], [-3.777, 4.451, -3.147], [0.0, 3.561, -3.147], [-1.259, 0.89, -3.147], [-1.259, 5.341, -1.888], [-2.518, 2.67, -1.888], [-3.777, 5.341, -1.888], [-2.518, 6.231, -1.888], [-1.259, 1.78, -1.888], [0.0, 2.67, -1.888], [-2.518, 3.561, -0.629], [-1.259, 4.451, -0.629], [-2.518, 7.121, -0.629], [-3.777, 4.451, -0.629], [0.0, 3.561, -0.629], [1.259, 4.451, -0.629], [-1.259, 5.341, 0.629], [-2.518, 2.67, 0.629], [-3.777, 5.341, 0.629], [-2.518, 6.231, 0.629], [-1.259, 1.78, 0.629], [0.0, 2.67, 0.629], [-2.518, 3.561, 1.888], [-1.259, 4.451, 1.888], [-2.518, 7.121, 1.888], [-3.777, 4.451, 1.888], [0.0, 3.561, 1.888], [1.259, 4.451, 1.888], [-1.259, 5.341, 3.147], [-2.518, 2.67, 3.147], [-3.777, 5.341, 3.147], [-2.518, 6.231, 3.147], [-1.259, 1.78, 3.147], [0.0, 2.67, 3.147], [-1.259, 4.448, 4.398], [-0.002, 3.563, 4.407], [-3.779, 4.452, 4.402], [0.0, 0.004, 4.405], [1.259, 4.448, 4.407], [-2.519, 3.566, 4.401], [-2.522, 2.64, 5.679], [1.253, 1.812, 5.687], [0.0, 2.648, 5.688], [-1.257, 1.816, 5.688], [-1.26, 5.37, 5.68], [-2.521, 6.2, 5.683], [-1.266, 4.355, 6.798], [-2.518, 3.656, 6.801], [-3.775, 4.35, 6.807], [1.258, 4.362, 6.817], [-0.006, 3.665, 6.815], [-0.001, 0.087, 6.824], [-3.136, 2.229, 8.831], [0.658, 2.246, 8.831], [-1.918, 4.04, 11.959], [-0.66, 0.482, 11.969], [0.555, 2.289, 14.896], [-3.223, 2.288, 14.893]]}, "structure_relaxed_in_r2scan": {"lattice_angstrom": [[2.518, 3.561, 0.0], [-5.035, 3.561, 0.0], [0.823, -1.606, 29.799]], "species": ["Na", "Na", "Na", "Na", "C", "C", "C", "C", "C", "C", "C", "C", "C", "C", "C", "C", "C", "C", "C", "C", "C", "C", "C", "C", "C", "C", "C", "C", "C", "C", "C", "C", "C", "C", "C", "C", "C", "C", "C", "C", "C", "C", "C", "C", "C", "C", "C", "C", "C", "C", "C", "C", "C", "C", "C", "C", "C", "C", "C", "C", "C", "C", "C", "C", "C", "C", "C", "C", "C", "C", "C", "C", "C", "C", "C", "C", "Na", "Na", "Na", "Na", "Na", "Na"], "cartesian_positions_angstrom": [[-1.564, 2.144, -11.879], [-2.831, 5.692, -11.89], [-0.381, 4.063, -8.776], [-4.188, 3.946, -8.772], [-1.261, 5.433, -6.809], [-1.258, 1.862, -6.818], [-2.516, 2.582, -6.817], [0.003, 2.569, -6.796], [1.265, 1.875, -6.793], [-2.518, 6.144, -6.792], [-2.518, 3.582, -5.689], [-0.002, 3.584, -5.685], [-3.774, 4.423, -5.681], [1.256, 4.423, -5.685], [-1.26, 4.423, -5.684], [-0.0, 0.03, -5.679], [1.26, 1.783, -4.404], [-0.002, 2.666, -4.404], [-2.517, 6.228, -4.403], [-2.518, 2.668, -4.407], [-1.258, 5.342, -4.406], [-1.262, 1.781, -4.407], [-2.518, 3.561, -3.147], [-1.259, 4.451, -3.147], [-2.518, 7.121, -3.147], [-3.777, 4.451, -3.147], [0.0, 3.561, -3.147], [-1.259, 0.89, -3.147], [-1.259, 5.341, -1.888], [-2.518, 2.67, -1.888], [-3.777, 5.341, -1.888], [-2.518, 6.231, -1.888], [-1.259, 1.78, -1.888], [0.0, 2.67, -1.888], [-2.518, 3.561, -0.629], [-1.259, 4.451, -0.629], [-2.518, 7.121, -0.629], [-3.777, 4.451, -0.629], [0.0, 3.561, -0.629], [1.259, 4.451, -0.629], [-1.259, 5.341, 0.629], [-2.518, 2.67, 0.629], [-3.777, 5.341, 0.629], [-2.518, 6.231, 0.629], [-1.259, 1.78, 0.629], [0.0, 2.67, 0.629], [-2.518, 3.561, 1.888], [-1.259, 4.451, 1.888], [-2.518, 7.121, 1.888], [-3.777, 4.451, 1.888], [0.0, 3.561, 1.888], [1.259, 4.451, 1.888], [-1.259, 5.341, 3.147], [-2.518, 2.67, 3.147], [-3.777, 5.341, 3.147], [-2.518, 6.231, 3.147], [-1.259, 1.78, 3.147], [0.0, 2.67, 3.147], [-1.26, 4.448, 4.404], [0.001, 3.566, 4.404], [-3.778, 4.445, 4.403], [-0.003, 0.001, 4.407], [1.261, 4.45, 4.407], [-2.517, 3.562, 4.402], [-2.514, 2.64, 5.679], [1.258, 1.802, 5.683], [0.005, 2.647, 5.682], [-1.252, 1.806, 5.687], [-1.26, 5.371, 5.68], [-2.521, 6.206, 5.686], [-1.262, 4.361, 6.791], [-2.511, 3.649, 6.793], [-3.77, 4.351, 6.799], [1.261, 4.366, 6.815], [-0.002, 3.658, 6.802], [0.001, 0.085, 6.818], [-3.112, 2.217, 8.774], [0.677, 2.24, 8.776], [-1.928, 4.032, 11.886], [-0.666, 0.476, 11.892], [0.551, 2.282, 14.906], [-3.229, 2.28, 14.898]]}}], "run_times": ["structure search with the learned potential PET-MAD (82 atoms): 554 s on 16 vCPUs (AMD EPYC).", "r²SCAN relaxation in our DFT code (82 atoms): 121 s on 16 vCPUs (Intel Xeon).", "r²SCAN single point in our DFT code (82 atoms): 72 s on 16 vCPUs (Intel Xeon)."]}